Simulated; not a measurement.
{"title": "A matched pair for the selective deposition of Ru: Ru(EtCp)(dmpd), with no inhibitor, on TiN(100) and on Si₃N₄", "precursor": "Ru(EtCp)(dmpd) [(2,4-dimethylpentadienyl)(ethylcyclopentadienyl)ruthenium]", "co-reactant": "H₂ [hydrogen]", "series": ["Selective deposition: each precursor, with no inhibitor, on two surfaces. The first is bare TiN(100), and the second is amorphous Si₃N₄ with 4.3 NH₂ and 4.3 NH per nm²"], "method": "Plane-wave PAW DFT, on periodic slabs. Learned potentials quenched any glass and proposed the poses and paths, and r²SCAN+rVV10 refined the lowest, so it gives the structures, bond lengths and charges. The other functionals' energies are single points on those structures, with hybrids only where the slab has a gap. A lower pose or path may exist, and only a few sorts of first reaction were searched.", "known_errors": "Such calculations failed our test of whether they predict a measured selectivity. A kinetic rule, which we fixed beforehand, turned their energies into a call of growth on one surface, on the other, or with no selectivity. It was right for 22 of 50 published cases (44%), where always saying “no selectivity” is right for 25. Of the 25 selective cases it got 6 and had 3 backwards, and it called 9 of the other 25 selective. Where all the functionals agreed it was right for 19 of 38. On 24 further cases it got 11, as does that same guess. This tests the slabs, the energies and that rule together, and says nothing of any one energy's accuracy. The simpler comparisons of rates that are given here weren't tested themselves, and neither they nor the methods' agreement should be read as a forecast of whether or where a film grows. Each surface is one small, ideal patch, which is taken to stay as it is. A rate is that of the most reactive site that was found, however scarce, so a face with few such sites can seem as reactive as one with many. Steps, grain boundaries, dirt, later reactions, the precursor's decomposition in the gas and the growth of nuclei are left out, so a ratio of first steps' rates isn't a film's selectivity. This method's transition states missed our check against measurements: r²SCAN+rVV10 put 18 of 19, mostly of small molecules on silicon and metals, lower against the gas than experiments do, and was off by 0.38 eV on average (76% of their mean size, or 3.7 decades in a rate at 250 °C), and rev-vdW-DF2 by 0.30 eV (59%). A second check judged r²SCAN+rVV10's mean errors by pass marks that we fixed beforehand. Its measurements are mostly of small molecules, and its desorptions mostly of weakly bound ones, near 200 K. The 55 free-energy barriers to desorption from metals were 22% off, mostly too high, which passes, but is no better than guessing one value for all (rev-vdW-DF2 was 30% off, mostly too low, and misses). Without Au and Ag r²SCAN+rVV10's error is 32%, which would miss. The 31 on bare oxides and graphite were 18% off, which passes (rev-vdW-DF2 was 29% off, and misses). The 20 prefactors of desorption were 1.5 decades off, mostly too high, which only just passes, but is no better than guessing one value for all. The 16 free-energy barriers to a first reaction on metals were 26% off, mostly too low, which misses (rev-vdW-DF2 was 26% off, mostly too low, and misses). The 14 free-energy barriers to a layer's decomposition on metals were 51% off, mostly too high, which misses, and is no better than guessing one value for all (rev-vdW-DF2 was 50% off, and misses). The worst was four times too high, in a perfect layer that left its fragments no free site, and 3 more layers gave no value. The 10 chances that a precursor reacts at a collision were 4.2 decades off, too high in 8, which misses, and is no better than guessing one value for all (rev-vdW-DF2 was 4.0 decades off, too high in 8, and misses). About half of those references are our estimates from the dose that saturates a face, whereas the calculation is for its best site. The 12 chances that H₂ or CH₄ reacts at a collision with a metal were 1.6 decades off, too high in 12, which passes (rev-vdW-DF2 was 1.0 decades off, too high in 10, and passes). The 43 full layers' densities were 27% off, which misses. On metals the outcome was right for 42 of 43 molecules that react on heating, and 18 of 27 that leave whole, which misses. Another 5 of its slowest cases hadn't ended. No rate was checked for a precursor of Mo, Ru or Hf, on a native oxide, or for any precursor on a layer. The Si₃N₄ slab isn't in its lowest form. The values here count from the slab as it was prepared, unless they say otherwise.", "definitions": "Energies are electronic ones, in eV, with no zero-point term. A binding energy, a top and a reaction energy count from the surface and the molecule apart, and are negative where they lie lower. A reaction's top is its highest saddle, or what stands in for one, and its products may lie higher still. Its barrier is that top above the whole molecule's bound state, as it's given. No barrier was searched between that state and the gas or a path's start, so the desorption barrier is taken as the binding's size. A reaction's values are those of the site where its path was followed, and its product may lie lower at another. A table of the fastest reaction's rates takes each method's own fastest at each temperature. A star marks what is bound to the surface, and ·H a molecule or ligand that has taken up a hydrogen.", "rates": {"about": "Rates are by transition-state theory, from each named method's energies on r²SCAN+rVV10's structures, with a value for each temperature. The spread is the range of the methods' logarithms. rev-vdW-DF2 and optB88-vdW are close kin, so their agreement shows little. Gases are ideal, with their translation, rigid rotation, symmetry number and spin. Calculated vibrations are r²SCAN+rVV10's harmonic ones, of the whole molecule and of the surface's light atoms that it engages. A small imaginary one counts as real, and any under 50 cm⁻¹ is raised to that. Estimated vibrations come from a rule of ours, which turns a gas's rigid motions into soft vibrations and is fitted to calculated ones, so their prefactors are only typical ones. On 919 calculated states, most of them outside that fit, it misses the free energy's thermal part by 12% on average (about 13-fold in a rate at 280 °C), and by far more with bulky ligands, so it's shifted to match a like calculated state where there is one. Where H₂ meets a precursor's fragment, the estimate for a top or an added product is instead the median of the like calculated ones, which misses those by 7% on average. Every site is taken to cover 0.2 nm², to match the calculated one, to ignore its neighbours and to trap each molecule that strikes it while it's empty. Desorption follows from that by detailed balance. “At once” marks a constant over kT/h, about 10¹³ s⁻¹, where this theory fails and no spread is given. A reaction's rate is how fast an unreacted site is converted for good, if that were its only reaction. A product can fall back until its by-product leaves, or until a further step uses it up, which is assumed to take a second. Only the time that a site spends unreacted is counted, so a rate can exceed that step's. An H atom that splits off an arriving molecule on a metal is assumed not to return. The rate includes the wait for a molecule, so it can't exceed the collisions, and methods that all reach that limit may still differ on the barrier. Tunnelling, other conformers and a weakly bound molecule's free gliding are left out, so the spread isn't the whole error. These are single steps on an ideal face, and not rates of growth.", "celsius": [150, 250, 350], "pressures_Pa": {"precursor": 10, "co-reactant": 100}}, "surfaces": {"TiN(100)": {"is": "bare TiN(100)", "work_function_eV": {"r²SCAN+rVV10": 2.79}}, "Si₃N₄": {"is": "amorphous Si₃N₄ with 4.3 NH₂ and 4.3 NH per nm²", "note": "This is one patch of 1.2 nm² of one glass, whose sites differ from each other and from other patches'. Its top has tetrahedra that share an edge, which may be unusually reactive.", "slab's_band_edges_from_the_vacuum_eV": {"r²SCAN+rVV10": {"highest_filled": -4.53, "lowest_empty": -0.76}, "HSE06-D3(BJ)": {"highest_filled": -5.15, "lowest_empty": -0.75}}}}, "precursor_on_the_clean_surfaces": {"TiN(100)": {"cell": "1.16 nm², 104 atoms before the gas, 3×3 k-points and 510 eV", "whole_molecule": {"held_by": "no bond or hydrogen bond, going by distances", "shortest_distances_Å": {"its H to the face's Ti": 2.2}, "bader_charge_of_the_bound_molecule_e": -0.08, "binding_energy_eV": {"r²SCAN+rVV10": -1.18, "rev-vdW-DF2": -0.95, "optB88-vdW": -1.2, "spread": "0.25 eV (21%)"}, "vibrations": "calculated", "desorption": {"log10_prefactor_per_second_at_250_C": 17.9, "log10_rate_constant_per_second": {"r²SCAN+rVV10": [4.9, 7.4, 9.0], "rev-vdW-DF2": [7.6, 9.6, 10.9], "optB88-vdW": [4.7, 7.3, 8.9], "spread": [2.9, 2.3, 2.0]}}}, "fastest_reaction_by_r²SCAN+rVV10_at_250_C": {"equation": "Ru(EtCp)(dmpd) → Ru(EtCp)* + dmpd*", "doubts": ["Some of these results are doubtful; see the notes after them."], "sort": "scission of its Ru–dmpd bond", "lengths_at_its_top_Å": {"Ru–C, parting": 4.51}, "bader_charge_of_the_gas's_atoms_at_its_end_e": -1.0, "barrier_eV": {"r²SCAN+rVV10": 1.27, "rev-vdW-DF2": 1.33, "optB88-vdW": 1.18, "spread": "0.15 eV (12%)"}, "top_eV": {"r²SCAN+rVV10": 0.08, "rev-vdW-DF2": 0.37, "optB88-vdW": -0.01, "spread": "0.38 eV"}, "reaction_energy_eV": {"r²SCAN+rVV10": -1.68, "rev-vdW-DF2": -1.23, "optB88-vdW": -1.62, "spread": "0.45 eV (27%)"}, "vibrations": "calculated", "log10_prefactor_per_second_at_250_C": 12.5, "notes_on_the_results": {"doubts": ["One of its bonds parts where no saddle was located, so its saddle is that of another stage.", "On its path the molecule comes near its periodic image, so the values include that contact.", "Its reaction energy is that of a lower form of the product, to which no way was calculated."]}}, "log10_rate_of_the_fastest_reaction_per_site_per_second": {"r²SCAN+rVV10": [-2.9, -2.6, -2.4], "rev-vdW-DF2": [-6.2, -5.3, -4.9], "optB88-vdW": [-1.7, -1.6, -1.8], "spread": [4.5, 3.7, 3.1]}, "other_reactions": [{"equation": "Ru(EtCp)(dmpd) → C₁₄H₁₉Ru* + H*, by C–H scission, with the H going to the face's N", "r²SCAN+rVV10": {"top_eV": -0.08, "reaction_energy_eV": -0.44}, "notes_on_the_results": {"doubts": ["At 250 °C its product mostly falls back."]}}, {"equation": "Ru(EtCp)(dmpd) → Ru(dmpd)* + EtCp*", "doubts": ["Some of these results are doubtful; see the notes after them."], "r²SCAN+rVV10": {"top_eV": 0.27, "reaction_energy_eV": -2.13}, "notes_on_the_results": {"doubts": ["Another proposed path, which might be lower, came to nothing in DFT.", "On its path the molecule comes near its periodic image, so the values include that contact.", "Its reaction energy is that of a lower form of the product, to which no way was calculated."]}}, {"equation": "Ru(EtCp)(dmpd) → C₁₄H₁₉Ru* + H*, by C–H scission, on the face's metal atoms", "r²SCAN+rVV10": {"top_eV": 0.48, "reaction_energy_eV": -0.71}}]}, "Si₃N₄": {"cell": "1.16 nm², 105 atoms before the gas, 1×1 k-points and 510 eV", "whole_molecule": {"held_by": "no bond or hydrogen bond, going by distances", "shortest_distances_Å": {"its C to the face's H": 2.32}, "bader_charge_of_the_bound_molecule_e": 0.0, "binding_energy_eV": {"r²SCAN+rVV10": -0.96, "rev-vdW-DF2": -0.83, "optB88-vdW": -1.12, "HSE06-D3(BJ)": -1.09, "ωB97M-V": -1.1, "spread": "0.29 eV (30%)"}, "vibrations": "calculated", "desorption": {"log10_prefactor_per_second_at_250_C": 18.1, "log10_rate_constant_per_second": {"r²SCAN+rVV10": [7.9, 9.9, 11.2], "rev-vdW-DF2": [9.5, 11.2, 12.3], "optB88-vdW": [6.1, 8.4, 9.9], "HSE06-D3(BJ)": [6.4, 8.7, 10.2], "ωB97M-V": [6.4, 8.6, 10.1], "spread": [3.4, 2.8, 2.4]}}}, "fastest_reaction_by_r²SCAN+rVV10_at_250_C": {"equation": "N–H* + Ru(EtCp)(dmpd) → N–Ru(EtCp)* + Hdmpd", "doubts": ["Its rate, and any one energy for its whole equation, let the by-product leave as the product takes its settled form, which has more bonds to the face. No barrier to that was searched for, so the rate is an upper limit.", "Some of these results are doubtful; see the notes after them."], "sort": "exchange of its dmpd with the face's N–H", "lengths_at_its_top_Å": {"N–H, parting": 1.01, "H–C, forming": 2.37, "Ru–N, forming": 3.11}, "barrier_eV": {"r²SCAN+rVV10": 1.27, "rev-vdW-DF2": 1.25, "optB88-vdW": 1.18, "HSE06-D3(BJ)": 1.33, "ωB97M-V": 1.58, "spread": "0.40 eV (31%)"}, "top_eV": {"r²SCAN+rVV10": 0.31, "rev-vdW-DF2": 0.41, "optB88-vdW": 0.06, "HSE06-D3(BJ)": 0.24, "ωB97M-V": 0.49, "spread": "0.43 eV (139%)"}, "vibrations": "calculated", "log10_prefactor_per_second_at_250_C": 13.5, "notes_on_the_results": {"doubts": ["Its saddle is very loose, or another motion's.", "On its path the molecule comes near its periodic image, so the values include that contact."]}}, "log10_rate_of_the_fastest_reaction_per_site_per_second": {"r²SCAN+rVV10": [-7.1, -4.9, -3.8], "rev-vdW-DF2": [-6.7, -5.3, -4.6], "optB88-vdW": [-4.0, -2.4, -1.8], "HSE06-D3(BJ)": [-5.3, -3.8, -3.1], "ωB97M-V": [-7.3, -6.0, -5.2], "spread": [3.3, 3.6, 3.4]}, "other_reactions": [{"equation": "N–H* + Ru(EtCp)(dmpd) → N–Ru(dmpd)* + EtCpH", "doubts": ["Some of these results are doubtful; see the notes after them."], "r²SCAN+rVV10": {"top_eV": 1.1, "the_same_with_the_product_settled_to_a_lower_form_which_the_rates_do_not_use_eV": 1.32}, "notes_on_the_results": {"doubts": ["On its path the molecule comes near its periodic image, so the values include that contact."]}}]}}, "co_reactant_on_the_clean_surface": {"TiN(100)": {"cell": "1.16 nm², 104 atoms before the gas, 3×3 k-points and 510 eV", "whole_molecule": {"held_by": "no bond or hydrogen bond, going by distances", "shortest_distances_Å": {"its H to the face's Ti": 2.24}, "bader_charge_of_the_bound_molecule_e": -0.02, "binding_energy_eV": {"r²SCAN+rVV10": -0.18, "rev-vdW-DF2": -0.12, "optB88-vdW": -0.13, "spread": "0.06 eV (33%)"}, "vibrations": "calculated", "desorption": {"log10_rate_constant_per_second": {"r²SCAN+rVV10": ["at once", "at once", "at once"], "rev-vdW-DF2": ["at once", "at once", "at once"], "optB88-vdW": ["at once", "at once", "at once"]}}}, "fastest_reaction_by_r²SCAN+rVV10_at_250_C": {"equation": "H₂ → H* + H*, on the face's metal atoms", "doubts": ["Some of these results are doubtful; see the notes after them."], "sort": "scission of its H–H bond on the face's metal atoms", "lengths_at_its_top_Å": {"H–H, parting": 1.4}, "bader_charge_of_the_gas's_atoms_at_its_end_e": -1.01, "barrier_eV": {"r²SCAN+rVV10": 1.18, "rev-vdW-DF2": 1.27, "optB88-vdW": 1.26, "spread": "0.09 eV (8%)"}, "top_eV": {"r²SCAN+rVV10": 1.01, "rev-vdW-DF2": 1.16, "optB88-vdW": 1.13, "spread": "0.15 eV (15%)"}, "reaction_energy_eV": {"r²SCAN+rVV10": 0.34, "rev-vdW-DF2": 0.64, "optB88-vdW": 0.52, "spread": "0.30 eV (88%)"}, "vibrations": "calculated", "log10_prefactor_per_second_at_250_C": 12.2, "notes_on_the_results": {"doubts": ["By r²SCAN+rVV10 at 250 °C its H could return within a second, so its rate holds only if that H is carried off."]}}, "log10_rate_of_the_fastest_reaction_per_site_per_second": {"r²SCAN+rVV10": [-7.3, -5.1, -3.6], "rev-vdW-DF2": [-9.1, -6.6, -4.8], "optB88-vdW": [-8.8, -6.3, -4.6], "spread": [1.8, 1.5, 1.2]}, "other_reactions": [{"equation": "H₂ → H* + H*, with one H going to the face's N", "r²SCAN+rVV10": {"top_eV": 0.68, "reaction_energy_eV": 0.59}, "notes_on_the_results": {"doubts": ["At 250 °C its product mostly falls back."]}}]}}, "co_reactant_on_what_the_precursor_leaves_at_250_C": {"Si₃N₄": {"the_fragment": "It's the product of N–H* + Ru(EtCp)(dmpd) → N–Ru(EtCp)* + Hdmpd. The fragment is taken as given. By r²SCAN+rVV10 at 250 °C and 10 Pa it forms at 10^-4.9 s⁻¹ for each site. That first reaction has doubts of its own. An atom that is called the face's may be the fragment's.", "cell": "1.16 nm², 121 atoms before the gas, 1×1 k-points and 510 eV", "doubts": ["Some of these results are doubtful; see the notes after them."], "whole_molecule": {"held_by": "2 bonds between its H and the face's Ru", "shortest_distances_Å": {"its H to the face's Ru": 1.71}, "its_most_stretched_bond": "H–H, by 18%", "bader_charge_of_the_bound_molecule_e": -0.05, "binding_energy_eV": {"r²SCAN+rVV10": -0.22, "rev-vdW-DF2": -0.15, "optB88-vdW": -0.14, "HSE06-D3(BJ)": -0.21, "ωB97M-V": -0.18, "spread": "0.08 eV (36%)"}, "vibrations": "calculated", "desorption": {"log10_rate_constant_per_second": {"r²SCAN+rVV10": ["at once", "at once", "at once"], "rev-vdW-DF2": ["at once", "at once", "at once"], "optB88-vdW": ["at once", "at once", "at once"], "HSE06-D3(BJ)": ["at once", "at once", "at once"], "ωB97M-V": ["at once", "at once", "at once"]}}}, "fastest_reaction_by_r²SCAN+rVV10_at_250_C": {"equation": "Ru(EtCp)* + H₂ → RuH(EtCp)* + H*, with that H on an atom that held the fragment", "doubts": ["Some of these results are doubtful; see the notes after them."], "sort": "scission of its H–H bond across the fragment's bond to the face", "lengths_at_its_top_Å": {"H–H, parting": 0.96, "H–N, forming": 1.5, "Ru–H, forming": 1.75}, "bader_charge_of_the_gas's_atoms_at_its_end_e": 0.07, "barrier_eV": {"r²SCAN+rVV10": 0.92, "rev-vdW-DF2": 0.97, "optB88-vdW": 1.01, "HSE06-D3(BJ)": 0.8, "ωB97M-V": 0.87, "spread": "0.21 eV (23%)"}, "top_eV": {"r²SCAN+rVV10": 0.69, "rev-vdW-DF2": 0.82, "optB88-vdW": 0.87, "HSE06-D3(BJ)": 0.59, "ωB97M-V": 0.68, "spread": "0.28 eV (41%)"}, "reaction_energy_eV": {"r²SCAN+rVV10": -0.3, "rev-vdW-DF2": -0.17, "optB88-vdW": -0.14, "HSE06-D3(BJ)": -0.38, "ωB97M-V": -0.4, "spread": "0.26 eV (87%)"}, "vibrations": "calculated", "log10_prefactor_per_second_at_250_C": 12.9, "notes_on_the_results": {"doubts": ["An approximate top stands in for its transition state, so its rate is rough. By r²SCAN+rVV10 at 250 °C its product mostly falls back, so its rate rests on the assumed further step, and would be higher if that is quicker.", "Its saddle is DFT's version of a proposed path's top, and wasn't joined to the reactants and the product, so a higher one may lie on the way."]}}, "log10_rate_of_the_fastest_reaction_per_site_per_second": {"r²SCAN+rVV10": [-8.5, -8.8, -8.9], "rev-vdW-DF2": [-10.0, -10.0, -10.0], "optB88-vdW": [-10.4, -10.3, -10.2], "HSE06-D3(BJ)": [-7.6, -8.0, -8.3], "ωB97M-V": [-7.3, -7.8, -8.1], "spread": [3.1, 2.5, 2.1]}, "other_reactions": [{"equation": "Ru(EtCp)* + H₂ → RuH* + EtCpH", "doubts": ["Some of these results are doubtful; see the notes after them."], "r²SCAN+rVV10": {"top_eV": 0.67, "reaction_energy_with_the_by_product_in_the_gas_eV": 3.06, "the_same_with_the_product_settled_to_a_lower_form_which_the_rates_do_not_use_eV": 2.76}, "notes_on_the_results": {"doubts": ["At 250 °C its product mostly falls back.", "One of its bonds parts where no saddle was located, so its saddle is that of another stage."]}}], "notes_on_the_results": {"doubts": ["The face has rearranged under the bound molecule, in that 1 of its Ru–N bonds parted. The binding includes that, and no barrier to it was searched for.", "D3's coefficients for Ru switch near these structures, by a step of about 0.13 eV for each such atom, so HSE06-D3(BJ)'s values are less sure."]}}}, "comparison": {"about": "These are calculated steps on ideal slabs, and no forecast of whether or where a film grows, even where the methods agree. A rule that we built on such steps called 22 of 50 published cases of selective deposition rightly (44%), where always saying “no selectivity” gets 25. What follows comes from the same states as the rates above. The precursor's uptake is how often an empty site gains it for at least a second. Where the bound molecule stays that long, every collision is assumed to count, less any that a calculated saddle before that state turns back. Otherwise it's the collisions times the chance of its likeliest reaction that leaves its central atom there. It has a range where a product can fall back or carry that atom off, or where the whole molecule, if it ignored its neighbours, would fill most sites but leaves within a second, as the further step that uses that state up takes a second or no time. Where r²SCAN+rVV10 has a by-product leave within that second, its calculated exit is the further step, and gives no range.", "log10_of_the_precursor's_uptake_on_TiN(100)_over_that_on_Si₃N₄": {"r²SCAN+rVV10": ["4.3 to 6.9", "2.3 to 4.5", "1.5 to 3.3"], "rev-vdW-DF2": ["0.5 to 3.8", "0.0 to 2.6", "-0.3 to 2.1"], "optB88-vdW": [2.3, 0.8, 0.0], "spread": [4.6, 3.7, 3.3]}, "at_250_C": "By r²SCAN+rVV10, on TiN(100) the precursor is taken up by reacting (Ru(EtCp)(dmpd) → Ru(EtCp)* + dmpd*), at about 10^-3 s⁻¹, or at about 10^0 s⁻¹ if the product of another path (Ru(EtCp)(dmpd) → C₁₄H₁₉Ru* + H*, by C–H scission, with the H going to the face's N), which can fall back, is used up at once. On TiN(100) part of that reaction's way has no calculated top, so the rate may be too high. On Si₃N₄ the precursor is taken up by reacting (N–H* + Ru(EtCp)(dmpd) → N–Ru(EtCp)* + Hdmpd), at about 10^-5 s⁻¹. On Si₃N₄ part of that reaction's way has no calculated top, so the rate may be too high. On Si₃N₄ that reaction may have an easier way than the one that is given, so the rate may be too low. Its calculated uptake is at least tenfold faster on TiN(100) by r²SCAN+rVV10, but left undecided between the two by rev-vdW-DF2, but within tenfold on the two by optB88-vdW."}, "run_times": {"about": "Measured hours of all the calculations that this pair draws on, most of which other records share. A card is a GPU.", "programs": ["dft", "dft", "PET-MAD-S 1.6.0", "simple-dftd3 1.7"], "r²SCAN+rVV10": {"core_hours": 1049.92, "card_hours": 1.51}, "rev-vdW-DF2": {"core_hours": 68.07}, "optB88-vdW": {"core_hours": 64.98}, "HSE06-D3(BJ)": {"core_hours": 21.94, "card_hours": 0.05}, "ωB97M-V": {"core_hours": 101.95, "card_hours": 0.13}, "searches, and other runs": {"core_hours": 422.45, "card_hours": 0.2}}}